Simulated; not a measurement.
{"formula": "H3BO3", "space_group": "P3_2", "property": "relaxed structure and formation energy", "method": {"name": "r²SCAN+rVV10", "program": "dft", "known_error": "On molecular and organic crystals with hydrogen in our tests, none with a Hubbard U, it put 14 formation energies 0.1 eV per atom below their measured enthalpies, and made volumes 5% too small, on average. Its competing phases and elements may have used any of our builds. Put on one zero, their energies agreed within 0.13 meV per atom in nine of ten, but about one magnetic run in fifty ended in another state."}, "notes": ["The hull is built from a list of measured and predicted phases of these elements, in the same method. Most of those were relaxed by a learned potential and then loosely by DFT, which in a few left the potential's cell as it was.", "The formation energy leaves out zero-point energy, which matters with so much hydrogen.", "The cohesive energy is relative to free atoms, and not to free molecules.", "A label such as H1 counts that element's sites, in the structure's order.", "In a crystal of molecules, the gap in r²SCAN+rVV10 was typically 35 to 45% narrower than by G₀W₀ in our tests."], "structure": {"cell": {"a": 6.956, "c": 8.729}, "sites": [["H", "3a", 0.0203, 0.1598, 0.0115], ["H", "3a", 0.1182, 0.7196, 0.6667], ["H", "3a", 0.1884, 0.428, 0.6778], ["H", "3a", 0.4066, 0.0793, 0.6815], ["H", "3a", 0.382, 0.2299, 1.0025], ["H", "3a", 0.4999, 0.0516, 0.3465], ["B", "3a", 0.1453, 0.1234, 0.6868], ["B", "3a", 0.5422, 0.3561, 0.3307], ["O", "3a", 0.0052, 0.2482, 0.354], ["O", "3a", 0.0399, 0.5561, 0.6577], ["O", "3a", 0.0763, 0.7267, 0.0218], ["O", "3a", 0.106, 0.0814, 0.0159], ["O", "3a", 0.4146, 0.1297, 0.337], ["O", "3a", 0.5461, 0.3148, -0.0005]], "relaxed_in": "r²SCAN+rVV10", "before_relaxation": {"source": "a measured one from the Crystallography Open Database", "space_group": "P3_2", "cell": {"a": 7.045, "c": 9.561}, "sites": [["H", "3a", 0.0283, 0.1497, 0], ["H", "3a", 0.0903, 0.6977, 0.6537], ["H", "3a", 0.2003, 0.4107, 0.6617], ["H", "3a", 0.3903, 0.0847, 0.6667], ["H", "3a", 0.4103, 0.2317, 0.978], ["H", "3a", 0.4863, 0.0647, 0.3263], ["B", "3a", 0.1496, 0.1233, 0.6928], ["B", "3a", 0.5444, 0.3598, 0.3479], ["O", "3a", 0.0002, 0.2472, 0.3635], ["O", "3a", 0.0383, 0.5549, 0.6779], ["O", "3a", 0.0726, 0.7288, 0.0305], ["O", "3a", 0.0983, 0.0757, 0.0241], ["O", "3a", 0.4175, 0.1373, 0.3539], ["O", "3a", 0.5436, 0.3104, 0.0181]]}}, "values": {"formation_energy_eV_per_atom": -1.633, "energy_above_hull_meV_per_atom": 0, "cohesive_energy_eV_per_atom": 4.76, "band_gap_eV": 6.84, "gap_is_direct": true, "least_direct_gap_eV": 6.84, "density_g_per_cm3": 1.68, "volume_Å3_per_atom": 8.71, "magnetic_order": "none", "dimensions_of_bonding": 0, "is_polar": true, "nearest_neighbours_Å": {"H–O": 0.99, "B–O": 1.37}, "neighbours": {"H1, H2, H3, H4, H5 and H6": "1 O at 0.99 Å, facing 1 O at 1.66 to 1.69 Å (O–H···O 177 to 179°)", "B1 and B2": "3 O at 1.37 Å", "O1, O2, O3, O4, O5 and O6": "1 H at 0.99 Å and 1 B at 1.37 Å"}, "lowest_mixture_of_other_formulas": [{"formula": "HBO2", "space_group": "P2_1/c", "share_of_atoms": 0.571, "formation_energy_eV_per_atom": -2.038, "structure_is_from": "the Materials Project"}, {"formula": "H2O", "space_group": "R-3", "share_of_atoms": 0.429, "formation_energy_eV_per_atom": -1.067, "structure_is_from": "the Materials Project"}], "energy_above_that_mixture_meV_per_atom": -11}, "measured": ["Measured at 297 K: a = 7.045 Å and c = 9.561 Å (Shuvalov and Burns, Acta Crystallographica C, 2003; COD 2013259). The relaxed volume is 11.0% smaller. In the measured cell, the relaxed fractional coordinates put every atom but H within 0.08 Å of its measured place, and every H within 0.41 Å. A measured place of H is often rough, above all where it was found with X-rays, which hardly see H and put it too near the atom that it is bonded to.", "Measured on H3BO3 (P-1): cohesive energy 3057.5 kJ/mol, or 4.527 eV per atom (298.15 K, enthalpy of atomisation at 298 K).", "Measured on H3BO3 (P-1): cohesive energy 4.527 eV per atom (298 K, enthalpy of atomisation at 298.15 K).", "Measured on H3BO3 (P-1): cohesive energy 3057.5 kJ/mol (298 K, enthalpy of atomisation at 298.15 K).", "Measured on H3BO3 (triclinic, P-1): density 1.5 g/cm³ (298 K).", "Measured on B(OH)3 (sassolite, triclinic, P-1): density 1.48 g/cm³.", "Measured on B(OH)3 (P-1): density 1.49 g/cm³.", "Measured on H3BO3 (triclinic, P-1): formation enthalpy -1094.3 kJ/mol (298 K).", "Measured on H3BO3 (sassolite, P-1): formation enthalpy -1094 kJ/mol (298 K).", "Measured: volume 9.79 Å³/atom (297 K, diffraction)."], "notes_on_the_results": {"notes": ["DFT reaches this structure both by itself and after a learned potential has taken the relaxation's first steps. No distortion of lower symmetry was looked for, except any that an order of spins or orbitals brings, so the crystal may be unstable against one.", "Its volume ends 11% smaller and its cell's c ends 9% shorter than in the measured structure from which it began. The calculation leaves out thermal and zero-point expansion.", "The strongest bonds, judged by their lengths, form separate H₃BO₃ groups, and the shortest contact between those is H–O at 1.66 Å. Between atoms other than H it is O–O at 2.65 Å.", "The formation energy is relative to H₂ molecules, α-rhombohedral B and O₂ molecules.", "Another structure of this formula, one from the Materials Project in space group P-1, is level with the crystal, and has nearly the same volume.", "The relaxed crystal is itself among the listed phases, one from the Materials Project, and the Materials Project or the COD lists a sample in its space group.", "No moments survive from a start with parallel spins.", "The band gap is direct, at Γ. The valence bands are as high at a point near k = (0.17, 0.06, 0.06), to within 0.01 eV. Here k is in the reciprocal axes of the conventional cell."]}, "run_times": {"relaxation_and_ground_state": ["The learned potential PET-MAD, first guess at the structure, which DFT may not use (42 atoms): 21 s on 4 vCPUs (AMD EPYC).", "r²SCAN+rVV10 single point, 2 runs (42 atoms, 24 k-points, spin-polarised): 8 to 9 s each on 16 vCPUs (Intel Xeon).", "r²SCAN+rVV10 relaxation, 4 runs (42 atoms): from 8 s (18 k-points, 6 steps) to 18 s (24 k-points, 9 steps) on 16 vCPUs (Intel Xeon), summing to 53 s.", "r²SCAN+rVV10 single point with band energies, 2 runs (42 atoms, 24 k-points): 12 s (bands at 31 k-points) and 15 s (bands at 26 k-points) on 16 vCPUs (Intel Xeon).", "Together these used 27 vCPU-minutes."]}}